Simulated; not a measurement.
{"material": "amorphous Ta₂O₅", "defect": "interstitial N", "method": "These results are calculated by density functional theory, in the hybrid HSE06 unless a key names another functional. The film is modelled by 6 periodic cells, with no surface, which were chosen from 8 for a low energy and a wide gap. First the learned potential PET-MAD-S 1.6 quenched them from the melt at about 70 K/ps, with springs to keep hot anions from pairing. r²SCAN then aged each by keeping whichever of over 100 local disturbances lowered it, and r²SCAN+rVV10 relaxed it to zero stress. Plain r²SCAN then relaxed its atoms once more. Each site is a random hollow of a cell. The film only relaxes about the defect, and isn't melted or annealed with it, so an impurity that was there during growth may be bonded otherwise. The search can move the defect by a bond or more, and to another place at each charge. Our plane-wave PAW DFT code relaxed each charge at fixed volume and spin, first in r²SCAN (500 eV) from distorted starts and from the neighbouring charges' structures, and then in HSE06 (450 eV) from the best of those, at Γ. Spin–orbit coupling and zero-point motion are left out. Charged cells have Kumagai and Oba's correction, and vertical levels that of Gake et al., both in our own code, with the film's dielectric constants from perturbation theory in r²SCAN, at Γ in one to three of its cells.", "known_error": "In our tests, mostly on vacancies, H and main-group guests in oxides and nitrides, a site's thermodynamic level in HSE06 moved by 0.05 eV in VASP at the same structures (root mean square), by 0.2 in a cell four times as large, and by 0.2 with 60% more starts, which moved a mean of six sites by 0.1. Most hardly moved, and a few by 1 eV or more. Those starts moved HSE06's vertical levels by 0.4 eV, and formation energies in both HSE06 and r²SCAN by 0.2, apart from two sites in Si₃N₄. Where we compared them, HSE06's gaps of such cells lay from about 1.5 eV under measured ones (SiO₂ and AlN) to about 1 over (Nb₂O₅), so whether a level near an edge is in a real film's gap isn't settled.", "check_against_measurements": "In HSE06, eleven vertical levels in amorphous oxides were 0.9 eV from measured absorption, photoemission and detrapping energies (root mean square), which misses our bar of 0.6, though an absorption also has the attraction that these leave out. The error in a change was 1.2 eV, against 2.1 for predicting none. HSE06's thermodynamic levels in two silicate glasses failed against redox potentials in melts: under 80% of pairs were in order, and changes were worse than predicting none. A melt compensates each charge and these cells don't, and the errors follow the defect's charge, by about 1 eV for each unit.", "definitions": "A level is the Fermi level at which two relaxed charges are equal in energy, whatever barrier lies between them. A vertical level keeps the atoms of its first charge, and has no attraction between electron and hole. Each method's edges are its own highest filled and lowest empty levels of the same cell with nothing added. They can be tail states, and they and the film's own traps can lie on the miscoordinated atoms that a fast quench leaves. U is the level at which a charge gains an electron less that at which it loses one. It is given only at sites where every carrier is on or beside the defect, so its mean needn't be the difference of the mean levels. A carrier counts as spread if under about half of it lies in a sphere of 15 atoms' volume. So small a cell can't hold a shallow, hydrogen-like state. A state with no unpaired electron is spin-restricted. Each method has its own state of each charge, which is the lowest that it found, except that one with a spread carrier has to be 0.7 eV lower to count, and one with a carrier trapped elsewhere 0.5 eV. Charges that weren't tried can be lower, as the film itself can trap further carriers. A bond is any contact within 0.45 Å of the covalent radii's sum that no third atom bridges at over 80°. Formation energies have the Fermi level at the method's own valence edge, and exchange atoms with N₂ molecules. They leave out what the glass itself gained, where undoing the defect shows a gain. An atom's spin or share is that in its Voronoi cell.", "charges_tried": ["+1", "0", "−1", "−2", "−3"], "site": "1 of 6", "place_angstrom": [1.16, 0.75, 4.87], "the_host_cells_atoms_by_number_of_bonds_in_r2scan": {"O": {"2": 53, "3": 22}, "Ta": {"5": 9, "6": 20, "7": 1}}, "structure_before_relaxing_made_from_the_r2scan_host": {"lattice_angstrom": [[11.413, -0.349, -0.217], [-0.349, 11.32, 0.13], [-0.217, 0.13, 11.125]], "positions_angstrom": {"O1": [8.39, 8.03, 9.64], "O2": [5.21, 3.06, 1.51], "O3": [7.69, 10.3, 8.72], "O4": [4.25, 1.83, 8.13], "O5": [6.27, 1.08, 4.28], "O6": [5.85, 6.81, 9.1], "O7": [4.13, 5.44, 6.31], "O8": [10.69, 1.02, 4.06], "O9": [8.63, 0.53, 6.04], "O10": [5.92, 9.08, 10.5], "O11": [3.2, 9.25, 10.87], "O12": [-0.06, 3.34, 7.17], "O13": [9.57, 10.36, 0.02], "O14": [6.86, 10.73, 1.04], "O15": [0.57, 10.47, 2.25], "O16": [1.5, 1.7, 1.94], "O17": [8.65, 8.27, 1.44], "O18": [6.28, 3.87, 9.94], "O19": [6.14, 5.51, 0.68], "O20": [3.11, 7.39, 8.04], "O21": [9.28, 5.94, 2.8], "O22": [1.87, -0.03, 10.65], "O23": [9.98, 3.54, 9.46], "O24": [7.25, 4.32, 3.04], "O25": [9.88, 3.52, 2.8], "O26": [8.43, 2.85, 4.96], "O27": [3.79, 1.83, 3.54], "O28": [4.26, 0.06, 5.82], "O29": [0.79, 9.4, 8.11], "O30": [2.76, 4.32, 2.14], "O31": [4.85, 0.27, 10.2], "O32": [7.99, 2.65, 7.74], "O33": [5.07, 8.6, 1.82], "O34": [8.62, 4.3, 0.26], "O35": [10.56, 4.83, 5.13], "O36": [10.38, 7.06, 7.51], "O37": [-0.1, 9.56, 10.89], "O38": [4.64, -0.11, 1.82], "O39": [7.36, 7.9, 7.12], "O40": [9.51, 7.58, 5.26], "O41": [2.03, 5.76, 4.74], "O42": [10.84, 8.05, 3.03], "O43": [1.51, 5.67, 7.2], "O44": [3.31, 2.27, -0.01], "O45": [3.38, 6.04, 10.67], "O46": [-0.06, 10.22, 5.11], "O47": [5.37, 9.81, 4.08], "O48": [7.79, 2.05, 1.37], "O49": [1.08, 4.5, 9.56], "O50": [0.58, 5.94, 2.25], "O51": [5.66, 3.14, 6.14], "O52": [4.26, 6.37, 3.05], "O53": [8.23, 5.36, 8.29], "O54": [10.3, 0.76, 1.53], "O55": [6.51, 0.71, 7.27], "O56": [1.75, 1.97, 8.68], "O57": [1.31, 8.18, 5.63], "O58": [0.87, 3.44, 4.14], "O59": [4.16, 7.89, 5.22], "O60": [0.0, 1.75, 10.65], "O61": [-0.08, 3.71, 1.16], "O62": [7.08, 7.5, 3.71], "O63": [2.76, 10.75, 8.67], "O64": [1.24, 7.51, 9.92], "O65": [10.34, 6.47, 0.13], "O66": [8.16, 1.45, 9.95], "O67": [2.15, 7.98, 2.87], "O68": [8.76, 9.84, 3.85], "O69": [7.89, 5.47, 5.55], "O70": [9.85, 9.88, 6.76], "O71": [5.2, 9.53, 7.87], "O72": [10.32, 0.97, 8.2], "O73": [2.59, 10.44, 4.03], "O74": [3.85, 4.58, 8.75], "O75": [2.52, 3.27, 6.22], "Ta76": [1.1, 9.34, 3.69], "Ta77": [3.37, 2.61, 1.91], "Ta78": [4.61, 0.02, 3.74], "Ta79": [1.64, 9.44, 9.86], "Ta80": [-0.04, 2.52, 2.77], "Ta81": [3.16, 1.22, 9.7], "Ta82": [8.88, 4.51, 4.22], "Ta83": [5.29, 7.96, 3.55], "Ta84": [5.01, 10.03, 0.52], "Ta85": [5.13, 5.49, 10.12], "Ta86": [-0.27, 8.85, 6.7], "Ta87": [9.63, 10.88, 5.09], "Ta88": [9.72, 8.22, -0.1], "Ta89": [4.08, 3.7, 7.03], "Ta90": [6.92, 3.82, 1.33], "Ta91": [2.92, 6.97, 6.23], "Ta92": [0.11, 2.85, 9.08], "Ta93": [0.8, 4.33, 5.88], "Ta94": [10.36, 4.92, 1.32], "Ta95": [4.39, 11.24, 7.65], "Ta96": [8.16, 3.8, 9.28], "Ta97": [2.38, 6.06, 2.94], "Ta98": [8.63, 6.63, 6.84], "Ta99": [8.56, 0.57, 0.56], "Ta100": [8.53, 0.69, 8.09], "Ta101": [6.61, 8.67, 8.83], "Ta102": [0.32, 0.05, 0.55], "Ta103": [9.0, 7.9, 3.32], "Ta104": [2.12, 6.02, 9.21], "Ta105": [7.01, 1.89, 5.72], "N106": [1.16, 0.75, 4.87]}}, "gap_in_hse06_ev": 4.85, "gap_in_r2scan_ev": 3.75, "levels": [{"charges": "+1/0", "above_valence_edge_in_hse06_ev": 2.07, "below_conduction_edge_in_hse06_ev": 2.78, "above_valence_edge_in_r2scan_ev": 1.3}, {"charges": "0/−1", "above_valence_edge_in_hse06_ev": 3.05, "below_conduction_edge_in_hse06_ev": 1.8, "above_valence_edge_in_r2scan_ev": 2.2}, {"charges": "−1/−2", "above_valence_edge_in_hse06_ev": 3.47, "below_conduction_edge_in_hse06_ev": 1.39, "above_valence_edge_in_r2scan_ev": 2.55, "notes_on_hse06": ["Here neither charge is the lowest anywhere in the gap."]}, {"charges": "−2/−3", "above_valence_edge_in_hse06_ev": 2.57, "below_conduction_edge_in_hse06_ev": 2.29, "above_valence_edge_in_r2scan_ev": 1.87}, {"charges": "−1/−3", "above_valence_edge_in_hse06_ev": 3.02, "below_conduction_edge_in_hse06_ev": 1.84, "above_valence_edge_in_r2scan_ev": 2.21}, {"charges": "0/−3", "above_valence_edge_in_hse06_ev": 3.03, "below_conduction_edge_in_hse06_ev": 1.83, "above_valence_edge_in_r2scan_ev": 2.21}], "vertical_levels": [{"from_charge": "+1", "to_charge": "0", "above_valence_edge_in_hse06_ev": 4.42, "below_conduction_edge_in_hse06_ev": 0.44}, {"from_charge": "0", "to_charge": "+1", "above_valence_edge_in_hse06_ev": 0.52, "below_conduction_edge_in_hse06_ev": 4.33}, {"from_charge": "0", "to_charge": "−1", "above_valence_edge_in_hse06_ev": 4.51, "below_conduction_edge_in_hse06_ev": 0.34}, {"from_charge": "−1", "to_charge": "0", "above_valence_edge_in_hse06_ev": 1.18, "below_conduction_edge_in_hse06_ev": 3.67}, {"from_charge": "−2", "to_charge": "−1", "above_valence_edge_in_hse06_ev": 0.56, "below_conduction_edge_in_hse06_ev": 4.29}, {"from_charge": "−2", "to_charge": "−3", "above_valence_edge_in_hse06_ev": 4.23, "below_conduction_edge_in_hse06_ev": 0.62}, {"from_charge": "−3", "to_charge": "−2", "above_valence_edge_in_hse06_ev": 1.0, "below_conduction_edge_in_hse06_ev": 3.86}], "u_by_charge_in_hse06_ev": {"0": 0.98, "−1": 0.41, "−2": -0.9}, "states_in_hse06": [{"charge": "+1", "unpaired_electrons": 0, "carriers": "on or beside the defect", "lowest_of_the_charges_tried_at_fermi_levels": "below 2.07 eV", "formation_energy_in_hse06_ev": 1.48, "formation_energy_in_r2scan_ev": 2.11, "correction_included_in_hse06_ev": 0.15, "bonds_of_the_added_N": "O at 1.18, Ta at 2.19, Ta at 2.46 Å", "new_bonds_between_anions": ["O46–N106 at 1.18 Å"], "other_minima": [{"uncorrected_energy_over_this_in_hse06_ev": 0.19, "unpaired_electrons": 0}, {"uncorrected_energy_over_this_in_hse06_ev": 0.22, "unpaired_electrons": 2}], "unpaired_electrons_tried_in_either_method": [0, 2], "starts": {"HSE06": 3, "r²SCAN": 27}, "largest_force_ev_per_angstrom": 0.022, "relaxed_positions_of_atoms_that_moved_over_0.15_angstrom": {"O2": [5.2, 3.05, 1.69], "O8": [10.41, 1.12, 3.9], "O15": [0.36, 10.27, 2.34], "O17": [9.11, 8.35, 1.58], "O21": [9.44, 6.06, 2.73], "O24": [7.32, 4.51, 3.03], "O25": [9.9, 3.68, 2.84], "O26": [8.42, 2.91, 4.8], "O33": [4.87, 8.66, 1.78], "O36": [10.28, 6.9, 7.19], "O39": [7.24, 7.74, 7.16], "O40": [8.86, 6.77, 4.99], "O42": [10.8, 8.28, 4.21], "O46": [0.96, 11.84, 5.81], "O50": [0.63, 5.92, 2.09], "O53": [8.2, 5.36, 8.57], "O57": [1.53, 8.26, 5.67], "O62": [7.06, 7.6, 3.4], "O69": [7.78, 4.94, 5.96], "O70": [10.04, 9.68, 6.38], "Ta82": [8.89, 4.76, 4.29], "Ta86": [-0.14, 8.62, 6.63], "Ta87": [9.51, 11.01, 5.05], "Ta91": [3.06, 6.88, 6.22], "Ta96": [8.13, 3.72, 9.41], "Ta98": [8.42, 6.37, 6.94], "Ta105": [7.1, 2.02, 5.72], "N106": [0.63, -0.24, 5.1]}}, {"charge": "0", "unpaired_electrons": 1, "carriers": "on or beside the defect", "lowest_of_the_charges_tried_at_fermi_levels": "above 2.07 eV and below 3.03 eV", "formation_energy_in_hse06_ev": 3.55, "formation_energy_in_r2scan_ev": 3.41, "bonds_of_the_added_N": "O at 1.32, Ta at 2.04, Ta at 2.16 Å", "new_bonds_between_anions": ["O8–N106 at 1.32 Å"], "atoms_with_most_spin": [{"atom": "N106", "spin": 0.56}, {"atom": "O8", "spin": 0.37, "from_the_added_atom_angstrom": 1.3, "bonds": "N at 1.32, Ta at 2.04 Å"}], "unpaired_electrons_tried_in_either_method": [1, 3], "starts": {"HSE06": 1, "r²SCAN": 30}, "largest_force_ev_per_angstrom": 0.039, "relaxed_positions_of_atoms_that_moved_over_0.15_angstrom": {"O8": [11.23, 1.09, 5.24], "O70": [9.86, 9.75, 6.85], "Ta80": [0.02, 2.62, 2.62], "Ta87": [9.62, 10.82, 5.29], "N106": [-0.6, 1.3, 4.21]}}, {"charge": "−1", "unpaired_electrons": 0, "carriers": "on or beside the defect", "formation_energy_in_hse06_ev": 6.6, "formation_energy_in_r2scan_ev": 5.61, "correction_included_in_hse06_ev": -0.02, "bonds_of_the_added_N": "O at 1.42, Ta at 1.97, Ta at 2.03 Å", "new_bonds_between_anions": ["O58–N106 at 1.42 Å"], "other_minima": [{"uncorrected_energy_over_this_in_hse06_ev": 0.06, "unpaired_electrons": 0}], "unpaired_electrons_tried_in_either_method": [0, 2], "starts": {"HSE06": 2, "r²SCAN": 35}, "largest_force_ev_per_angstrom": 0.039, "relaxed_positions_of_atoms_that_moved_over_0.15_angstrom": {"O16": [1.47, 1.6, 1.81], "O30": [3.07, 4.63, 1.59], "O45": [3.45, 6.23, 10.54], "O52": [4.21, 6.36, 3.23], "O58": [1.8, 3.74, 3.21], "O67": [2.12, 7.83, 2.92], "Ta77": [3.26, 2.77, 1.88], "Ta97": [2.37, 5.87, 2.91], "N106": [0.99, 3.23, 4.26]}}, {"charge": "−2", "unpaired_electrons": 1, "carriers": "on or beside the defect", "formation_energy_in_hse06_ev": 10.07, "formation_energy_in_r2scan_ev": 8.16, "correction_included_in_hse06_ev": -0.1, "bonds_of_the_added_N": "Ta at 2.15, Ta at 2.17, Ta at 2.25 Å", "atoms_with_most_spin": [{"atom": "N106", "spin": 0.85}], "other_minima": [{"uncorrected_energy_over_this_in_hse06_ev": 0.36, "unpaired_electrons": 1}], "unpaired_electrons_tried_in_either_method": [1], "starts": {"HSE06": 2, "r²SCAN": 30}, "largest_force_ev_per_angstrom": 0.037, "relaxed_positions_of_atoms_that_moved_over_0.15_angstrom": {"O1": [8.57, 8.21, 9.75], "O2": [5.55, 2.55, 2.0], "O3": [7.78, 10.28, 8.48], "O5": [5.87, 1.06, 4.46], "O6": [5.95, 6.98, 9.6], "O7": [4.22, 5.42, 6.45], "O8": [10.67, 0.37, 4.33], "O9": [8.26, 0.38, 5.74], "O10": [6.1, 9.43, 10.64], "O12": [0.15, 3.22, 7.35], "O13": [9.63, 10.21, 0.44], "O14": [6.7, 10.87, 1.46], "O15": [0.88, 10.53, 2.47], "O16": [1.67, 1.55, 1.76], "O17": [8.4, 7.98, 1.27], "O18": [5.85, 4.33, 8.69], "O19": [5.69, 4.62, 0.43], "O20": [3.02, 7.39, 7.88], "O21": [9.49, 6.4, 3.55], "O22": [1.99, 0.06, 10.8], "O23": [9.73, 3.83, 8.77], "O24": [7.61, 4.53, 2.62], "O25": [10.19, 4.2, 2.36], "O26": [8.19, 2.96, 4.73], "O27": [3.04, 1.12, 3.79], "O28": [4.11, -0.35, 5.95], "O29": [0.94, 9.47, 8.08], "O30": [3.22, 3.75, 2.74], "O31": [4.85, 0.39, 10.32], "O32": [7.73, 2.61, 7.74], "O33": [4.8, 8.74, 1.82], "O34": [7.97, 3.85, -0.43], "O35": [10.69, 4.35, 4.99], "O36": [10.27, 7.42, 6.72], "O37": [0.0, 9.65, 11.0], "O38": [4.5, 0.11, 2.01], "O39": [7.01, 7.95, 7.24], "O40": [8.36, 8.55, 5.1], "O41": [2.12, 5.41, 4.71], "O42": [10.72, 8.19, 2.04], "O44": [3.62, 2.33, 0.18], "O45": [3.27, 6.29, 10.55], "O46": [-0.82, 9.13, 4.53], "O47": [5.53, 9.71, 4.16], "O48": [8.27, 1.97, 1.63], "O49": [0.74, 4.81, 9.65], "O50": [1.41, 5.15, 1.44], "O52": [4.29, 6.31, 2.74], "O53": [8.24, 5.85, 8.04], "O54": [10.75, 0.65, 1.88], "O56": [1.64, 2.34, 9.18], "O57": [1.37, 8.04, 5.51], "O58": [0.95, 2.68, 4.46], "O59": [4.19, 7.6, 5.06], "O60": [-0.22, 1.36, 10.48], "O61": [-0.55, 3.42, 0.07], "O62": [6.99, 7.48, 3.3], "O63": [2.68, 10.97, 8.78], "O64": [1.18, 7.67, 9.84], "O65": [10.38, 6.23, 0.06], "O66": [8.16, 0.89, 10.4], "O67": [1.68, 7.34, 2.91], "O68": [8.6, 10.2, 3.09], "O69": [8.07, 5.57, 5.39], "O70": [10.07, 10.1, 6.59], "O71": [5.15, 9.58, 8.24], "O72": [9.95, 1.25, 8.24], "O73": [2.85, 9.58, 3.8], "O74": [3.45, 4.65, 8.85], "O75": [2.72, 3.22, 6.38], "Ta76": [0.94, 8.98, 3.57], "Ta77": [3.63, 2.06, 2.08], "Ta78": [4.44, -0.39, 3.97], "Ta80": [0.93, 1.0, 3.62], "Ta81": [3.1, 1.39, 9.8], "Ta82": [9.1, 4.55, 4.04], "Ta84": [5.07, 10.19, 0.58], "Ta85": [4.9, 5.52, 10.0], "Ta86": [0.09, 9.24, 6.5], "Ta87": [9.04, 10.5, 5.06], "Ta88": [9.89, 8.1, 0.15], "Ta89": [4.27, 3.75, 7.26], "Ta90": [7.04, 3.44, 1.31], "Ta91": [2.89, 6.81, 6.14], "Ta92": [-0.22, 2.95, 9.32], "Ta93": [0.97, 3.98, 5.95], "Ta94": [11.04, 4.6, 0.79], "Ta95": [4.36, 11.17, 7.78], "Ta96": [7.92, 4.19, 8.81], "Ta97": [2.6, 5.61, 2.89], "Ta98": [8.44, 7.01, 6.49], "Ta99": [8.77, 0.18, 1.25], "Ta100": [8.22, 0.79, 8.57], "Ta101": [6.79, 8.68, 9.02], "Ta102": [0.44, 0.09, 0.68], "Ta103": [8.95, 8.1, 3.13], "Ta104": [1.95, 6.09, 9.12], "N106": [1.26, -0.67, 4.94]}}, {"charge": "−3", "unpaired_electrons": 0, "lowest_of_the_charges_tried_at_fermi_levels": "above 3.03 eV", "formation_energy_in_hse06_ev": 12.63, "formation_energy_in_r2scan_ev": 10.03, "correction_included_in_hse06_ev": 0.25, "bonds_of_the_added_N": "Ta at 1.91, Ta at 2.02, Ta at 2.14 Å", "unpaired_electrons_tried_in_either_method": [0], "starts": {"HSE06": 1, "r²SCAN": 16}, "largest_force_ev_per_angstrom": 0.031, "relaxed_positions_of_atoms_that_moved_over_0.15_angstrom": {"O8": [10.56, 1.19, 4.02], "O15": [0.84, 10.78, 2.06], "O16": [1.56, 1.96, 2.1], "O17": [8.37, 8.06, 1.46], "O20": [3.3, 7.25, 8.13], "O21": [9.42, 6.0, 2.86], "O22": [1.75, -0.03, 10.46], "O29": [0.61, 9.42, 8.04], "O30": [2.9, 4.4, 2.2], "O36": [10.39, 7.03, 7.33], "O40": [9.19, 7.7, 5.3], "O42": [10.64, 8.59, 2.02], "O46": [-0.27, 8.07, 4.35], "O57": [1.6, 8.2, 6.05], "O59": [4.37, 7.81, 5.29], "O73": [2.58, 10.27, 3.95], "Ta76": [0.9, 9.44, 3.43], "Ta79": [1.47, 9.45, 9.68], "Ta84": [4.85, 9.95, 0.51], "Ta86": [-0.3, 8.8, 6.36], "Ta87": [9.78, 10.89, 5.03], "Ta88": [9.65, 8.19, 0.13], "Ta102": [0.22, -0.01, 0.42], "Ta103": [9.2, 7.98, 3.3], "N106": [0.41, -0.91, 4.87]}}]}